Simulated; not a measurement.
{"formula": "Bi3SbS6", "space_group": "P2_1/m", "property": "vacancy", "of": {"defect": "Sb vacancy", "charge": 0}, "method": {"name": "r²SCAN+rVV10 supercell, relaxed in a fixed cell", "program": "dft", "known_error": "In 25 pure metals the vacancy's energy was 0.3 eV from the measured one on average and up to 1.1 eV off, and five vacancies other than O's in compounds with a gap were 0.2 to 1.1 eV too low; no alloy or metallic compound was checked, and of magnetic compounds only two oxides, whose O vacancies were 0.3 and 0.9 eV too high."}, "notes": ["Only the neutral defect was calculated, though in a crystal with a gap a charged one may cost less.", "The values leave out spin–orbit coupling.", "The remaining notes are on the crystal's structure and ground state.", "Without spin–orbit coupling, the gap in r²SCAN+rVV10 of a compound of Pb, Bi or Po can be far wider than the real one, as it is in PbTe and Bi₂Te₃.", "With spin–orbit coupling a gap in r²SCAN+rVV10 is usually too narrow, so it needn't be nearer the real one than the gap without."], "values": {"formation_energy_with_its_atom_put_in_its_element_eV": null, "element_as": null, "change_of_net_moment_muB": null}, "structure": {"cell": {"a": 11.704, "b": 3.963, "c": 11.736, "beta": 107.53}, "sites": [["Bi", "2e", 0.0379, 0.25, 0.335], ["Bi", "2e", 0.4245, 0.25, 0.8485], ["Bi", "2e", 0.6555, 0.25, 0.571], ["Sb", "2e", 0.8138, 0.25, 0.0152], ["S", "2e", 0.0436, 0.25, 0.8898], ["S", "2e", 0.2293, 0.25, 0.2636], ["S", "2e", 0.3933, 0.25, 0.0678], ["S", "2e", 0.4298, 0.25, 0.6042], ["S", "2e", 0.7494, 0.25, 0.2005], ["S", "2e", 0.8746, 0.25, 0.5114]], "relaxed_in": "r²SCAN+rVV10", "starting_structure": "a calculated one from the Alexandria database"}, "ground_state": {"method": "r²SCAN+rVV10", "program": "dft", "energy_above_hull_meV_per_atom": 32, "magnetic_order": "none"}, "notes_on_the_results": {"notes": ["Its energy isn't settled. Of the 39 atoms over 5.1 Å away, it moves 8 by more than the 0.5 Å that is allowed. The largest such move is S's 0.64 Å, so the supercell may be too small for it, or the crystal unstable. In a supercell of 60 atoms that repeats every 11.7 Å, the calculation gave 2.31 eV for the vacancy, against rhombohedral Sb (space group R-3m). The cell's net moment changed by 1.00 μB. A lone vacancy's energy in this crystal may be very different, so nothing here counts as a value. A learned potential (PET-OMat) gave DFT its first guess. Seven further starting structures for DFT had a new bond between two of the vacancy's anions, or one anion moved into the empty site. One of the first kind gave the lowest form."]}, "run_times": {"this_property": ["The learned potential PET-OMat, relaxations of a supercell with a vacancy (59 atoms, 1 defect position): 50 s on 16 vCPUs (Intel Xeon).", "r²SCAN+rVV10 relaxation in a fixed cell, 16 runs (4 k-points): from 31 s (59 atoms, 9 steps) to 83 s (59 atoms, spin-polarised, 9 steps) on 16 vCPUs (AMD EPYC), summing to 14 min.", "r²SCAN+rVV10 single point, 24 runs (59 atoms): from 17 s (4 k-points) to 73 s (12 k-points, spin-polarised) on 16 vCPUs (AMD EPYC), summing to 13 min.", "r²SCAN+rVV10 single point, 2 runs (20 atoms): 5 s (12 k-points) and 17 s (36 k-points) on 4 vCPUs (AMD EPYC 9R45).", "Together these used 7.5 vCPU-hours.", "Its runs, timed or not, include those on the perfect crystal, but not any shared ones behind its element's energy."]}}